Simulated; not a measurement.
{"series": "Ions by the loss of H from MH(OtBu), in the gas", "what_changes": "the central atom, M", "about": "These values are gathered from the members' own records, and the series may have further members that aren't given here. A pair of members is compared in the methods that have both. The methods disagree on it if two put it in opposite orders, each by more than any stated margin, and it's otherwise too close to tell if one is within that margin. Signs are counted likewise. A percentage is null where the mean size is within the margin. Agreement between methods doesn't show that they're right.", "quantities": [{"quantity": "the threshold at 0 K of dissociative attachment, with the electron on what is lost, in eV", "methods_and_checks": ["A threshold is the least energy that an electron has to bring for the parts at rest, with no barrier or resonance calculated, and a negative one means that the step gives out energy. Single points in PySCF, in a triple-zeta basis with diffuse functions (quadruple zeta for CCSD(T)), on ωB97X-D3(BJ) structures, with a shared spin–orbit shift and, unless the value is vertical, zero-point energy. A member may never have been made. Each ion has the lowest form that any start reached. Other isomers weren't searched for, and may lie lower. Thresholds of attachment aren't checked against measurements."], "members": [{"member": "e⁻ + ZnH(OtBu) → Zn(OtBu) + H⁻", "ωB97M-V": 2.73, "PBE0-D3(BJ)": 2.72, "r²SCAN-D4": 2.68, "B2GP-PLYP-D3(BJ)": 2.85, "CCSD(T)": 2.74}, {"member": "e⁻ + BH(OtBu) → B(OtBu) + H⁻", "ωB97M-V": 1.42, "PBE0-D3(BJ)": 1.87, "r²SCAN-D4": 1.9, "B2GP-PLYP-D3(BJ)": 1.82, "CCSD(T)": 1.51}, {"member": "e⁻ + AlH(OtBu) → Al(OtBu) + H⁻", "ωB97M-V": 0.52, "PBE0-D3(BJ)": 0.88, "r²SCAN-D4": 0.98, "B2GP-PLYP-D3(BJ)": 0.89, "CCSD(T)": 0.68}, {"member": "e⁻ + GaH(OtBu) → Ga(OtBu) + H⁻", "ωB97M-V": 0.24, "PBE0-D3(BJ)": 0.47, "r²SCAN-D4": 0.53, "B2GP-PLYP-D3(BJ)": 0.48, "CCSD(T)": 0.29}, {"member": "e⁻ + InH(OtBu) → In(OtBu) + H⁻", "ωB97M-V": 0.16, "PBE0-D3(BJ)": 0.31, "r²SCAN-D4": 0.36, "B2GP-PLYP-D3(BJ)": 0.23, "CCSD(T)": 0.11}, {"member": "e⁻ + SeH(OtBu) → Se(OtBu) + H⁻", "ωB97M-V": 2.13, "PBE0-D3(BJ)": 2.26, "r²SCAN-D4": 2.17, "B2GP-PLYP-D3(BJ)": 2.31, "CCSD(T)": 2.22}, {"member": "e⁻ + TeH(OtBu) → Te(OtBu) + H⁻", "ωB97M-V": 1.81, "PBE0-D3(BJ)": 1.94, "r²SCAN-D4": 1.85, "B2GP-PLYP-D3(BJ)": 1.99, "CCSD(T)": 1.89}], "agreement": {"margin": 0.05, "all methods": {"on_each_member's_sign": {"agree": 7, "disagree": 0}, "on_each_pair's_order": {"agree": 20, "disagree": 0, "too_close_to_tell": 1}}, "PBE0-D3(BJ) against ωB97M-V": {"on_each_member's_sign": {"agree": 7, "disagree": 0}, "on_each_pair's_order": {"agree": 21, "disagree": 0}, "mean_difference": 0.206, "mean_absolute_difference_as_percent_of_the_mean_size": 16.2, "mean_absolute_difference_in_changes_between_members_as_percent_of_their_mean_size": 15.2}, "r²SCAN-D4 against ωB97M-V": {"on_each_member's_sign": {"agree": 7, "disagree": 0}, "on_each_pair's_order": {"agree": 20, "disagree": 0, "too_close_to_tell": 1}, "mean_difference": 0.209, "mean_absolute_difference_as_percent_of_the_mean_size": 17.3, "mean_absolute_difference_in_changes_between_members_as_percent_of_their_mean_size": 21.0}, "B2GP-PLYP-D3(BJ) against ωB97M-V": {"on_each_member's_sign": {"agree": 7, "disagree": 0}, "on_each_pair's_order": {"agree": 21, "disagree": 0}, "mean_difference": 0.223, "mean_absolute_difference_as_percent_of_the_mean_size": 17.3, "mean_absolute_difference_in_changes_between_members_as_percent_of_their_mean_size": 12.1}, "CCSD(T) against ωB97M-V": {"on_each_member's_sign": {"agree": 7, "disagree": 0}, "on_each_pair's_order": {"agree": 21, "disagree": 0}, "mean_difference": 0.0614, "mean_absolute_difference_as_percent_of_the_mean_size": 5.9, "mean_absolute_difference_in_changes_between_members_as_percent_of_their_mean_size": 6.5}}}, {"quantity": "the threshold at 0 K of dissociative ionisation, in eV", "methods_and_checks": ["A threshold is the least energy that an electron has to bring for the parts at rest, with no barrier or resonance calculated, and a negative one means that the step gives out energy. Single points in PySCF, in a triple-zeta basis with diffuse functions (quadruple zeta for CCSD(T)), on ωB97X-D3(BJ) structures, with a shared spin–orbit shift and, unless the value is vertical, zero-point energy. A member may never have been made. Each ion has the lowest form that any start reached. Other isomers weren't searched for, and may lie lower. The check that follows covers only the members that are marked as within it. On 16 measured thresholds of dissociative ionisation (of halomethanes, three hydrides and three carbonyls), ωB97M-V is off by a mean of 0.25 eV (2.1%), which passes the limit of 3% that was set beforehand, as do its trends."], "members": [{"member": "e⁻ + ZnH(OtBu) → Zn(OtBu)⁺ + H + 2 e⁻", "note": "In ωB97M-V the form found of Zn(OtBu)⁺ lies 0.97 eV above Zn and OtBu⁺ (rearranged), so it's at best metastable, and a loose complex of those would be lower.", "ωB97M-V": 11.5, "PBE0-D3(BJ)": 11.28, "r²SCAN-D4": 11.39, "B2GP-PLYP-D3(BJ)": 11.34, "CCSD(T)": 11.41}, {"member": "e⁻ + BH(OtBu) → B(OtBu)⁺ (as loosely held pieces) + H + 2 e⁻", "note": "B(OtBu)⁺ has 1 stretched or broken C–O bond (2.33 Å). Without the long bond, its pieces are BO (Hirshfeld charge +0.15) and C4H9 (Hirshfeld charge +0.85). So this value isn't comparable with an intact ion's.", "ωB97M-V": 10.43, "PBE0-D3(BJ)": 10.49, "r²SCAN-D4": 10.37, "B2GP-PLYP-D3(BJ)": 10.35, "CCSD(T)": 10.54}, {"member": "e⁻ + AlH(OtBu) → Al(OtBu)⁺ + H + 2 e⁻", "ωB97M-V": 9.88, "PBE0-D3(BJ)": 9.88, "r²SCAN-D4": 9.9, "B2GP-PLYP-D3(BJ)": 9.78, "CCSD(T)": 9.93}, {"member": "e⁻ + GaH(OtBu) → Ga(OtBu)⁺ + H + 2 e⁻", "ωB97M-V": 9.78, "PBE0-D3(BJ)": 9.62, "r²SCAN-D4": 9.73, "B2GP-PLYP-D3(BJ)": 9.76, "CCSD(T)": 9.9}, {"member": "e⁻ + InH(OtBu) → In(OtBu)⁺ + H + 2 e⁻", "ωB97M-V": 9.06, "PBE0-D3(BJ)": 8.89, "r²SCAN-D4": 9.09, "B2GP-PLYP-D3(BJ)": 8.98, "CCSD(T)": 9.12}, {"member": "e⁻ + SeH(OtBu) → Se(OtBu)⁺ + H + 2 e⁻", "ωB97M-V": 11.11, "PBE0-D3(BJ)": 10.99, "r²SCAN-D4": 10.92, "B2GP-PLYP-D3(BJ)": 10.94, "CCSD(T)": 11.19}, {"member": "e⁻ + TeH(OtBu) → Te(OtBu)⁺ + H + 2 e⁻", "ωB97M-V": 10.53, "PBE0-D3(BJ)": 10.4, "r²SCAN-D4": 10.33, "B2GP-PLYP-D3(BJ)": 10.34, "CCSD(T)": 10.54}], "agreement": {"margin": 0.05, "all methods": {"on_each_member's_sign": {"agree": 7, "disagree": 0}, "on_each_pair's_order": {"agree": 19, "disagree": 1, "too_close_to_tell": 1}}, "PBE0-D3(BJ) against ωB97M-V": {"on_each_member's_sign": {"agree": 7, "disagree": 0}, "on_each_pair's_order": {"agree": 20, "disagree": 1}, "mean_difference": -0.106, "mean_absolute_difference_as_percent_of_the_mean_size": 1.2, "mean_absolute_difference_in_changes_between_members_as_percent_of_their_mean_size": 11.5}, "r²SCAN-D4 against ωB97M-V": {"on_each_member's_sign": {"agree": 7, "disagree": 0}, "on_each_pair's_order": {"agree": 20, "disagree": 0, "too_close_to_tell": 1}, "mean_difference": -0.08, "mean_absolute_difference_as_percent_of_the_mean_size": 0.9, "mean_absolute_difference_in_changes_between_members_as_percent_of_their_mean_size": 11.0}, "B2GP-PLYP-D3(BJ) against ωB97M-V": {"on_each_member's_sign": {"agree": 7, "disagree": 0}, "on_each_pair's_order": {"agree": 19, "disagree": 0, "too_close_to_tell": 2}, "mean_difference": -0.114, "mean_absolute_difference_as_percent_of_the_mean_size": 1.1, "mean_absolute_difference_in_changes_between_members_as_percent_of_their_mean_size": 7.2}, "CCSD(T) against ωB97M-V": {"on_each_member's_sign": {"agree": 7, "disagree": 0}, "on_each_pair's_order": {"agree": 19, "disagree": 0, "too_close_to_tell": 2}, "mean_difference": 0.0486, "mean_absolute_difference_as_percent_of_the_mean_size": 0.7, "mean_absolute_difference_in_changes_between_members_as_percent_of_their_mean_size": 8.1}}}, {"quantity": "the threshold at 0 K of dissociative attachment, with the electron on what remains, in eV", "methods_and_checks": ["A threshold is the least energy that an electron has to bring for the parts at rest, with no barrier or resonance calculated, and a negative one means that the step gives out energy. Single points in PySCF, in a triple-zeta basis with diffuse functions (quadruple zeta for CCSD(T)), on ωB97X-D3(BJ) structures, with a shared spin–orbit shift and, unless the value is vertical, zero-point energy. A member may never have been made. Each ion has the lowest form that any start reached. Other isomers weren't searched for, and may lie lower. Thresholds of attachment aren't checked against measurements."], "members": [{"member": "e⁻ + ZnH(OtBu) → Zn(OtBu)⁻ + H", "ωB97M-V": 1.77, "PBE0-D3(BJ)": 1.69, "r²SCAN-D4": 1.76, "B2GP-PLYP-D3(BJ)": 1.72, "CCSD(T)": 1.76}, {"member": "e⁻ + InH(OtBu) → In(OtBu)⁻ + H", "ωB97M-V": 0.78, "PBE0-D3(BJ)": 0.65, "r²SCAN-D4": 0.73, "B2GP-PLYP-D3(BJ)": 0.64, "CCSD(T)": 0.68}, {"member": "e⁻ + SeH(OtBu) → Se(OtBu)⁻ + H", "ωB97M-V": 1.12, "PBE0-D3(BJ)": 1.13, "r²SCAN-D4": 1.15, "B2GP-PLYP-D3(BJ)": 1.1, "CCSD(T)": 1.11}, {"member": "e⁻ + TeH(OtBu) → Te(OtBu)⁻ + H", "ωB97M-V": 0.74, "PBE0-D3(BJ)": 0.75, "r²SCAN-D4": 0.78, "B2GP-PLYP-D3(BJ)": 0.73, "CCSD(T)": 0.74}], "agreement": {"margin": 0.05, "all methods": {"on_each_member's_sign": {"agree": 4, "disagree": 0}, "on_each_pair's_order": {"agree": 5, "disagree": 0, "too_close_to_tell": 1}}, "PBE0-D3(BJ) against ωB97M-V": {"on_each_member's_sign": {"agree": 4, "disagree": 0}, "on_each_pair's_order": {"agree": 5, "disagree": 0, "too_close_to_tell": 1}, "mean_difference": -0.0475, "mean_absolute_difference_as_percent_of_the_mean_size": 5.2, "mean_absolute_difference_in_changes_between_members_as_percent_of_their_mean_size": 14.9}, "r²SCAN-D4 against ωB97M-V": {"on_each_member's_sign": {"agree": 4, "disagree": 0}, "on_each_pair's_order": {"agree": 5, "disagree": 0, "too_close_to_tell": 1}, "mean_difference": 0.0025, "mean_absolute_difference_as_percent_of_the_mean_size": 2.9, "mean_absolute_difference_in_changes_between_members_as_percent_of_their_mean_size": 9.0}, "B2GP-PLYP-D3(BJ) against ωB97M-V": {"on_each_member's_sign": {"agree": 4, "disagree": 0}, "on_each_pair's_order": {"agree": 5, "disagree": 0, "too_close_to_tell": 1}, "mean_difference": -0.055, "mean_absolute_difference_as_percent_of_the_mean_size": 5.0, "mean_absolute_difference_in_changes_between_members_as_percent_of_their_mean_size": 12.2}, "CCSD(T) against ωB97M-V": {"on_each_member's_sign": {"agree": 4, "disagree": 0}, "on_each_pair's_order": {"agree": 5, "disagree": 0, "too_close_to_tell": 1}, "mean_difference": -0.03, "mean_absolute_difference_as_percent_of_the_mean_size": 2.7, "mean_absolute_difference_in_changes_between_members_as_percent_of_their_mean_size": 8.7}}}]}